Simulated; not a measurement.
{"formula": "AgAl(SO4)2", "space_group": "C2/m", "property": "effective masses", "method": {"name": "r²SCAN without spin–orbit coupling or phonons, as the bare bands' conductivity masses, averaged over each edge's carriers at 300 K", "program": "The DFT code and BoltzTraP2 26.3.1", "known_error": "We have no test on bands as narrow as its holes', whose masses depend strongly on the functional, and whose real carriers often hop as small polarons, while in our tests the electrons' masses of 12 semiconductors were 8% off HSE06's."}, "notes": ["A carrier's mass is the harmonic mean over directions.", "The distance to the next band is the least at one k-point, among the states within 0.1 eV of the edge.", "Coordinates of k are in the reciprocal axes of the conventional cell.", "The remaining notes are on the crystal's structure and ground state.", "r²SCAN puts Cu's and Ag's filled d levels too high, so such a compound's gap is typically 0.8 to 1.5 eV too narrow, and can close."], "structure": {"cell": {"a": 7.917, "b": 5.048, "c": 7.249, "beta": 88.93}, "sites": [["Ag", "2a", 0, 0, 0], ["Al", "2c", 0, 0, 0.5], ["S", "4i", 0.3564, 0, 0.29], ["O", "4i", 0.2275, 0, 0.4394], ["O", "4i", 0.2888, 0, 0.1065], ["O", "8j", 0.0347, 0.2613, 0.6851]], "relaxed_in": "r²SCAN", "starting_structure": "a calculated one, made by putting other elements into a structure from the Materials Project or the Crystallography Open Database and relaxing it with the learned potential PET-OMat"}, "values": {"electron_mass_mₑ": 0.63, "electron_masses_by_direction_mₑ": {"at 17° from [101]": 0.6, "along b": 0.61, "at 12° from [10−1]": 0.69}, "electron_density_of_states_mass_mₑ": 0.62, "effective_density_of_conduction_states_at_300_K_per_cm3": 1.2e+19, "conduction_bottom_at": "Γ", "distance_to_the_next_conduction_band_eV": 2.88, "hole_mass_mₑ": 5.7, "hole_masses_by_direction_mₑ": {"at 18° from [101]": 3.2, "along b": 8.0, "at 12° from [10−1]": 11}, "hole_density_of_states_mass_mₑ": 9.4, "effective_density_of_valence_states_at_300_K_per_cm3": 7.3e+20, "valence_top_at": "near k = (1, 0.3, 0.5)", "distance_to_the_next_valence_band_eV": 0.3}, "ground_state": {"method": "r²SCAN", "program": "dft", "energy_above_hull_meV_per_atom": 5, "magnetic_order": "none"}, "run_times": {"this_property": ["r²SCAN single point with band energies (12 atoms, 60 k-points, bands at 105 k-points): 17 s on 4 vCPUs (AMD EPYC).", "r²SCAN single point with band energies, 4 runs (12 atoms, 60 k-points): from 9 s (bands at 297 k-points) to 13 s (bands at 320 k-points) on 16 vCPUs (AMD EPYC), summing to 43 s.", "BoltzTraP2, band interpolation and Boltzmann transport (12 atoms, 3 bands, 583 irreducible k-points): 7 s on 4 vCPUs (AMD EPYC).", "Together these used 13 vCPU-minutes."]}}